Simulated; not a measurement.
{"material": "K in Cu", "family": "solutes and stacking faults in copper", "design": {"metal": "Cu", "solute": "K"}, "subject": "A solute's effect on the intrinsic stacking fault of an fcc metal", "method": "The DFT code: r²SCAN with PAW at 420 eV and Gaussian smearing of 0.2 eV, extrapolated to none. Periodic stacks of six close-packed layers of four atoms, with and without an intrinsic fault, have their atoms relaxed in a fixed cell, on a mesh of 15×15×5 k-points, or 17×17×6 in Cu. A solute's volume comes from the stress in a cube of 108 atoms, which the learned potential PET-OMat relaxes first. It has 6×6×6 k-points, or 3×3×3 where a solute off centre leaves too little symmetry, which moved three solutes' volumes by 0.3 to 0.8 Å³. Solutes from Ti to Co, Nb to Ru and Ta to Os are given a starting spin. If PET-OMat finds that a rattle lowers any stack with the solute, all four start from its rattled minima. Those stacks, and the ones with spin in Ag or Au, have 11×11×4 k-points, or 13×13×5 in Cu. Those with Fe or Co have 9×9×3, which moved their unrelaxed slopes by under 0.2 mJ/m². They are also relaxed from four random fillings of that atom's d shell, and the lowest state counts.", "check_against_measurements": {"summary": "Six pure metals' faults were compared with the medians of electron microscopy's values (among them Cockayne 1971, Stobbs 1971, Jenkins 1972, Carter 1977, Mills 1989 and Balk 2001), and the ratio between two of them was about 30% off. Five solutes' slopes were 1.6 mJ/m² off for each at.%, against 2.7 for predicting no change: Sn in Ag (Ruff 1967), and in Cu, where ours were all steeper, Al (Carter 1977 and others), Mn (Phil. Mag. A 56, 161, 1987), Zn (Howie 1961) and Ge (J. Phys. Soc. Japan 18 Suppl. II, 118, 1963), the last two being single alloys of 8 to 10 at.% that we set against other studies' pure Cu. A sixth, Mg in Al (Kritzinger 1967), whose measured change is within its own error, was missed by 36. Those slopes took the pure metal as the zero. After tests in thicker stacks the third layer replaced it, and the same five are then 0.95 mJ/m² off, which is no fresh test. Differences between solutes were tested only within Cu, while nothing checks a solute in Au or the added volume.", "properties": {"slope of the stacking-fault energy": {"bar": "missed, with an error of 1.6 mJ/m² on five solutes in Cu and Ag, which is just at the bar and beats the 2.7 of predicting no change, though counting an imprecise measurement in Al would make both about 15, and the slope's zero has since been changed", "least_change_taken_as_resolved": "2.4 mJ/m² per at.%"}}}, "limits": "All is at 0 K. The solute takes the place of a metal atom and lies at random, so it doesn't gather at the fault, and whether it would dissolve or precipitate isn't tested. Each solute has six images of itself two bond lengths away in its layer, with their spins parallel. The third layer is the slope's zero, which leaves out whatever the solute does from afar, as by swelling the lattice. For six solutes in Cu, five of them picked since their third layer lay far from the pure metal's value, stacks of twelve layers gave slopes within 1.0 mJ/m² of these with their own farthest layer as the zero, and within 2.6 with the pure metal as the zero. All four slopes that were checked in Cu were 0.4 to 1.2 mJ/m² too negative, so the sign of a slope smaller than that is unsure. Lower states are sought only in the stacks with Fe or Co, from four other starts, which may miss one. Any other cell with spin starts from one state.", "values": [{"property": "volume that one dissolved atom adds", "value": 16.699, "unit": "Å³"}, {"property": "stacking-fault energy of the pure metal", "value": 51.074, "unit": "mJ/m²"}, {"property": "slope of the stacking-fault energy", "value": -4.894, "unit": "mJ/m² per at.%"}], "report": "Cu is fcc here, with a = 3.577 Å and a bulk modulus of 163 GPa.\nIn the grain, K (in place of one Cu, 12 neighbours at 2.69 Å and the next at 3.56) changes the volume by +16.70 Å³, or +146% of one Cu atom's. The learned potential PET-OMat relaxed that cell, and r²SCAN's forces on it were too small to ask for a further step.\nAt 0 K, the intrinsic stacking fault of pure Cu costs 51.1 mJ/m². With K as a quarter of the first, second or third layer from the fault, it costs -0.4, 35.6 or 48.2. In so thin a stack the solute's images can shift all three alike, so the third is taken as the zero. A random solution has the first two's differences from it on both sides of the fault, so each at.% changes the fault's energy by -4.89 mJ/m².", "cells": [{"cell": "clean grain", "dft_version": "0.2.0", "k_mesh": [6, 6, 6], "energy_eV": -716173.368090774, "stress_GPa": [[-0.0239, 0.0, -0.0], [0.0, -0.0239, -0.0], [-0.0, -0.0, -0.0239]], "total_site_moment_bohr_magnetons": 0.0, "start_made_by": "the ideal lattice", "start_angstrom": {"symbols": ["Cu", "Cu", "Cu", "Cu", "Cu", "Cu", "Cu", "Cu", "Cu", "Cu", "Cu", "Cu", "Cu", "Cu", "Cu", "Cu", "Cu", "Cu", "Cu", "Cu", "Cu", "Cu", "Cu", "Cu", "Cu", "Cu", "Cu", "Cu", "Cu", "Cu", "Cu", "Cu", "Cu", "Cu", "Cu", "Cu", "Cu", "Cu", "Cu", "Cu", "Cu", "Cu", "Cu", "Cu", "Cu", "Cu", "Cu", "Cu", "Cu", "Cu", "Cu", "Cu", "Cu", "Cu", "Cu", "Cu", "Cu", "Cu", "Cu", "Cu", "Cu", "Cu", "Cu", "Cu", "Cu", "Cu", "Cu", "Cu", "Cu", "Cu", "Cu", "Cu", "Cu", "Cu", "Cu", "Cu", "Cu", "Cu", "Cu", "Cu", "Cu", "Cu", "Cu", "Cu", "Cu", "Cu", "Cu", "Cu", "Cu", "Cu", "Cu", "Cu", "Cu", "Cu", "Cu", "Cu", "Cu", "Cu", "Cu", "Cu", "Cu", "Cu", "Cu", "Cu", "Cu", "Cu", "Cu", "Cu"], "cell": [[10.7304, 0.0, 0.0], [0.0, 10.7304, 0.0], [0.0, 0.0, 10.7304]], "positions": [[0.0, 0.0, 0.0], [0.0, 1.7884, 1.7884], [1.7884, 0.0, 1.7884], [1.7884, 1.7884, 0.0], [0.0, 0.0, 3.5768], [0.0, 1.7884, 5.3652], [1.7884, 0.0, 5.3652], [1.7884, 1.7884, 3.5768], [0.0, 0.0, 7.1536], [0.0, 1.7884, 8.942], [1.7884, 0.0, 8.942], [1.7884, 1.7884, 7.1536], [0.0, 3.5768, 0.0], [0.0, 5.3652, 1.7884], [1.7884, 3.5768, 1.7884], [1.7884, 5.3652, 0.0], [0.0, 3.5768, 3.5768], [0.0, 5.3652, 5.3652], [1.7884, 3.5768, 5.3652], [1.7884, 5.3652, 3.5768], [0.0, 3.5768, 7.1536], [0.0, 5.3652, 8.942], [1.7884, 3.5768, 8.942], [1.7884, 5.3652, 7.1536], [0.0, 7.1536, 0.0], [0.0, 8.942, 1.7884], [1.7884, 7.1536, 1.7884], [1.7884, 8.942, 0.0], [0.0, 7.1536, 3.5768], [0.0, 8.942, 5.3652], [1.7884, 7.1536, 5.3652], [1.7884, 8.942, 3.5768], [0.0, 7.1536, 7.1536], [0.0, 8.942, 8.942], [1.7884, 7.1536, 8.942], [1.7884, 8.942, 7.1536], [3.5768, 0.0, 0.0], [3.5768, 1.7884, 1.7884], [5.3652, 0.0, 1.7884], [5.3652, 1.7884, 0.0], [3.5768, 0.0, 3.5768], [3.5768, 1.7884, 5.3652], [5.3652, 0.0, 5.3652], [5.3652, 1.7884, 3.5768], [3.5768, 0.0, 7.1536], [3.5768, 1.7884, 8.942], [5.3652, 0.0, 8.942], [5.3652, 1.7884, 7.1536], [3.5768, 3.5768, 0.0], [3.5768, 5.3652, 1.7884], [5.3652, 3.5768, 1.7884], [5.3652, 5.3652, 0.0], [3.5768, 3.5768, 3.5768], [3.5768, 5.3652, 5.3652], [5.3652, 3.5768, 5.3652], [5.3652, 5.3652, 3.5768], [3.5768, 3.5768, 7.1536], [3.5768, 5.3652, 8.942], [5.3652, 3.5768, 8.942], [5.3652, 5.3652, 7.1536], [3.5768, 7.1536, 0.0], [3.5768, 8.942, 1.7884], [5.3652, 7.1536, 1.7884], [5.3652, 8.942, 0.0], [3.5768, 7.1536, 3.5768], [3.5768, 8.942, 5.3652], [5.3652, 7.1536, 5.3652], [5.3652, 8.942, 3.5768], [3.5768, 7.1536, 7.1536], [3.5768, 8.942, 8.942], [5.3652, 7.1536, 8.942], [5.3652, 8.942, 7.1536], [7.1536, 0.0, 0.0], [7.1536, 1.7884, 1.7884], [8.942, 0.0, 1.7884], [8.942, 1.7884, 0.0], [7.1536, 0.0, 3.5768], [7.1536, 1.7884, 5.3652], [8.942, 0.0, 5.3652], [8.942, 1.7884, 3.5768], [7.1536, 0.0, 7.1536], [7.1536, 1.7884, 8.942], [8.942, 0.0, 8.942], [8.942, 1.7884, 7.1536], [7.1536, 3.5768, 0.0], [7.1536, 5.3652, 1.7884], [8.942, 3.5768, 1.7884], [8.942, 5.3652, 0.0], [7.1536, 3.5768, 3.5768], [7.1536, 5.3652, 5.3652], [8.942, 3.5768, 5.3652], [8.942, 5.3652, 3.5768], [7.1536, 3.5768, 7.1536], [7.1536, 5.3652, 8.942], [8.942, 3.5768, 8.942], [8.942, 5.3652, 7.1536], [7.1536, 7.1536, 0.0], [7.1536, 8.942, 1.7884], [8.942, 7.1536, 1.7884], [8.942, 8.942, 0.0], [7.1536, 7.1536, 3.5768], [7.1536, 8.942, 5.3652], [8.942, 7.1536, 5.3652], [8.942, 8.942, 3.5768], [7.1536, 7.1536, 7.1536], [7.1536, 8.942, 8.942], [8.942, 7.1536, 8.942], [8.942, 8.942, 7.1536]]}, "relaxed_by_dft_angstrom": {"symbols": ["Cu", "Cu", "Cu", "Cu", "Cu", "Cu", "Cu", "Cu", "Cu", "Cu", "Cu", "Cu", "Cu", "Cu", "Cu", "Cu", "Cu", "Cu", "Cu", "Cu", "Cu", "Cu", "Cu", "Cu", "Cu", "Cu", "Cu", "Cu", "Cu", "Cu", "Cu", "Cu", "Cu", "Cu", "Cu", "Cu", "Cu", "Cu", "Cu", "Cu", "Cu", "Cu", "Cu", "Cu", "Cu", "Cu", "Cu", "Cu", "Cu", "Cu", "Cu", "Cu", "Cu", "Cu", "Cu", "Cu", "Cu", "Cu", "Cu", "Cu", "Cu", "Cu", "Cu", "Cu", "Cu", "Cu", "Cu", "Cu", "Cu", "Cu", "Cu", "Cu", "Cu", "Cu", "Cu", "Cu", "Cu", "Cu", "Cu", "Cu", "Cu", "Cu", "Cu", "Cu", "Cu", "Cu", "Cu", "Cu", "Cu", "Cu", "Cu", "Cu", "Cu", "Cu", "Cu", "Cu", "Cu", "Cu", "Cu", "Cu", "Cu", "Cu", "Cu", "Cu", "Cu", "Cu", "Cu", "Cu"], "cell": [[10.7304, 0.0, 0.0], [0.0, 10.7304, 0.0], [0.0, 0.0, 10.7304]], "positions": [[-0.0, -0.0, -0.0], [-0.0, 1.7884, 1.7884], [1.7884, -0.0, 1.7884], [1.7884, 1.7884, -0.0], [-0.0, -0.0, 3.5768], [-0.0, 1.7884, 5.3652], [1.7884, -0.0, 5.3652], [1.7884, 1.7884, 3.5768], [-0.0, -0.0, 7.1536], [-0.0, 1.7884, 8.942], [1.7884, -0.0, 8.942], [1.7884, 1.7884, 7.1536], [-0.0, 3.5768, -0.0], [-0.0, 5.3652, 1.7884], [1.7884, 3.5768, 1.7884], [1.7884, 5.3652, -0.0], [-0.0, 3.5768, 3.5768], [-0.0, 5.3652, 5.3652], [1.7884, 3.5768, 5.3652], [1.7884, 5.3652, 3.5768], [-0.0, 3.5768, 7.1536], [-0.0, 5.3652, 8.942], [1.7884, 3.5768, 8.942], [1.7884, 5.3652, 7.1536], [-0.0, 7.1536, -0.0], [-0.0, 8.942, 1.7884], [1.7884, 7.1536, 1.7884], [1.7884, 8.942, -0.0], [-0.0, 7.1536, 3.5768], [-0.0, 8.942, 5.3652], [1.7884, 7.1536, 5.3652], [1.7884, 8.942, 3.5768], [-0.0, 7.1536, 7.1536], [-0.0, 8.942, 8.942], [1.7884, 7.1536, 8.942], [1.7884, 8.942, 7.1536], [3.5768, -0.0, -0.0], [3.5768, 1.7884, 1.7884], [5.3652, -0.0, 1.7884], [5.3652, 1.7884, -0.0], [3.5768, -0.0, 3.5768], [3.5768, 1.7884, 5.3652], [5.3652, -0.0, 5.3652], [5.3652, 1.7884, 3.5768], [3.5768, -0.0, 7.1536], [3.5768, 1.7884, 8.942], [5.3652, -0.0, 8.942], [5.3652, 1.7884, 7.1536], [3.5768, 3.5768, -0.0], [3.5768, 5.3652, 1.7884], [5.3652, 3.5768, 1.7884], [5.3652, 5.3652, -0.0], [3.5768, 3.5768, 3.5768], [3.5768, 5.3652, 5.3652], [5.3652, 3.5768, 5.3652], [5.3652, 5.3652, 3.5768], [3.5768, 3.5768, 7.1536], [3.5768, 5.3652, 8.942], [5.3652, 3.5768, 8.942], [5.3652, 5.3652, 7.1536], [3.5768, 7.1536, -0.0], [3.5768, 8.942, 1.7884], [5.3652, 7.1536, 1.7884], [5.3652, 8.942, -0.0], [3.5768, 7.1536, 3.5768], [3.5768, 8.942, 5.3652], [5.3652, 7.1536, 5.3652], [5.3652, 8.942, 3.5768], [3.5768, 7.1536, 7.1536], [3.5768, 8.942, 8.942], [5.3652, 7.1536, 8.942], [5.3652, 8.942, 7.1536], [7.1536, -0.0, -0.0], [7.1536, 1.7884, 1.7884], [8.942, -0.0, 1.7884], [8.942, 1.7884, -0.0], [7.1536, -0.0, 3.5768], [7.1536, 1.7884, 5.3652], [8.942, -0.0, 5.3652], [8.942, 1.7884, 3.5768], [7.1536, -0.0, 7.1536], [7.1536, 1.7884, 8.942], [8.942, -0.0, 8.942], [8.942, 1.7884, 7.1536], [7.1536, 3.5768, -0.0], [7.1536, 5.3652, 1.7884], [8.942, 3.5768, 1.7884], [8.942, 5.3652, -0.0], [7.1536, 3.5768, 3.5768], [7.1536, 5.3652, 5.3652], [8.942, 3.5768, 5.3652], [8.942, 5.3652, 3.5768], [7.1536, 3.5768, 7.1536], [7.1536, 5.3652, 8.942], [8.942, 3.5768, 8.942], [8.942, 5.3652, 7.1536], [7.1536, 7.1536, -0.0], [7.1536, 8.942, 1.7884], [8.942, 7.1536, 1.7884], [8.942, 8.942, -0.0], [7.1536, 7.1536, 3.5768], [7.1536, 8.942, 5.3652], [8.942, 7.1536, 5.3652], [8.942, 8.942, 3.5768], [7.1536, 7.1536, 7.1536], [7.1536, 8.942, 8.942], [8.942, 7.1536, 8.942], [8.942, 8.942, 7.1536]]}}, {"cell": "grain with one K", "site": "in place of one Cu, 12 neighbours at 2.69 Å and the next at 3.56", "energy_from_the_grain_eV": 0.0, "k_mesh": [6, 6, 6], "energy_eV": -711080.4175696551, "stress_GPa": [[-2.2297, 0.0, -0.0], [0.0, -2.2297, -0.0], [-0.0, -0.0, -2.2297]], "total_site_moment_bohr_magnetons": 0.0, "start_made_by": "relaxation in the learned potential PET-OMat", "start_angstrom": {"symbols": ["K", "Cu", "Cu", "Cu", "Cu", "Cu", "Cu", "Cu", "Cu", "Cu", "Cu", "Cu", "Cu", "Cu", "Cu", "Cu", "Cu", "Cu", "Cu", "Cu", "Cu", "Cu", "Cu", "Cu", "Cu", "Cu", "Cu", "Cu", "Cu", "Cu", "Cu", "Cu", "Cu", "Cu", "Cu", "Cu", "Cu", "Cu", "Cu", "Cu", "Cu", "Cu", "Cu", "Cu", "Cu", "Cu", "Cu", "Cu", "Cu", "Cu", "Cu", "Cu", "Cu", "Cu", "Cu", "Cu", "Cu", "Cu", "Cu", "Cu", "Cu", "Cu", "Cu", "Cu", "Cu", "Cu", "Cu", "Cu", "Cu", "Cu", "Cu", "Cu", "Cu", "Cu", "Cu", "Cu", "Cu", "Cu", "Cu", "Cu", "Cu", "Cu", "Cu", "Cu", "Cu", "Cu", "Cu", "Cu", "Cu", "Cu", "Cu", "Cu", "Cu", "Cu", "Cu", "Cu", "Cu", "Cu", "Cu", "Cu", "Cu", "Cu", "Cu", "Cu", "Cu", "Cu", "Cu", "Cu"], "cell": [[10.7304, 0.0, 0.0], [0.0, 10.7304, 0.0], [0.0, 0.0, 10.7304]], "positions": [[0.001141, 0.002503, 0.005775], [0.001141, 1.905109, 1.908381], [1.903747, 0.002503, 1.908381], [1.903747, 1.905109, 0.005775], [0.001141, 0.002503, 3.563419], [0.001141, 1.789495, 5.370975], [1.788134, 0.002503, 5.370975], [1.804624, 1.805985, 3.606099], [0.001141, 0.002503, 7.178531], [0.001141, 1.905109, 8.833569], [1.903747, 0.002503, 8.833569], [1.804624, 1.805985, 7.135851], [0.001141, 3.560147, 0.005775], [0.001141, 5.367703, 1.792767], [1.804624, 3.602827, 1.809257], [1.788134, 5.367703, 0.005775], [0.001141, 3.623551, 3.626823], [0.001141, 5.367703, 5.370975], [1.801361, 3.587004, 5.370975], [1.801361, 5.367703, 3.590276], [0.001141, 3.623551, 7.115127], [0.001141, 5.367703, 8.949183], [1.804624, 3.602827, 8.932693], [1.801361, 5.367703, 7.151674], [0.001141, 7.175259, 0.005775], [0.001141, 8.830297, 1.908381], [1.804624, 7.132579, 1.809257], [1.903747, 8.830297, 0.005775], [0.001141, 7.111855, 3.626823], [0.001141, 8.945911, 5.370975], [1.801361, 7.148402, 5.370975], [1.804624, 8.929421, 3.606099], [0.001141, 7.111855, 7.115127], [0.001141, 8.830297, 8.833569], [1.804624, 7.132579, 8.932693], [1.804624, 8.929421, 7.135851], [3.558786, 0.002503, 0.005775], [3.601466, 1.805985, 1.809257], [5.366341, 0.002503, 1.792767], [5.366341, 1.789495, 0.005775], [3.622189, 0.002503, 3.626823], [3.585642, 1.802723, 5.370975], [5.366341, 0.002503, 5.370975], [5.366341, 1.802723, 3.590276], [3.622189, 0.002503, 7.115127], [3.601466, 1.805985, 8.932693], [5.366341, 0.002503, 8.949183], [5.366341, 1.802723, 7.151674], [3.622189, 3.623551, 0.005775], [3.585642, 5.367703, 1.805995], [5.366341, 3.587004, 1.805995], [5.366341, 5.367703, 0.005775], [3.585795, 3.587157, 3.590429], [3.585229, 5.367703, 5.370975], [5.366341, 3.586591, 5.370975], [5.366341, 5.367703, 3.589863], [3.585795, 3.587157, 7.151521], [3.585642, 5.367703, 8.935955], [5.366341, 3.587004, 8.935955], [5.366341, 5.367703, 7.152087], [3.622189, 7.111855, 0.005775], [3.601466, 8.929421, 1.809257], [5.366341, 7.148402, 1.805995], [5.366341, 8.945911, 0.005775], [3.585795, 7.148249, 3.590429], [3.585642, 8.932684, 5.370975], [5.366341, 7.148815, 5.370975], [5.366341, 8.932684, 3.590276], [3.585795, 7.148249, 7.151521], [3.601466, 8.929421, 8.932693], [5.366341, 7.148402, 8.935955], [5.366341, 8.932684, 7.151674], [7.173897, 0.002503, 0.005775], [7.131217, 1.805985, 1.809257], [8.828936, 0.002503, 1.908381], [8.828936, 1.905109, 0.005775], [7.110494, 0.002503, 3.626823], [7.147041, 1.802723, 5.370975], [8.944549, 0.002503, 5.370975], [8.928059, 1.805985, 3.606099], [7.110494, 0.002503, 7.115127], [7.131217, 1.805985, 8.932693], [8.828936, 0.002503, 8.833569], [8.928059, 1.805985, 7.135851], [7.110494, 3.623551, 0.005775], [7.147041, 5.367703, 1.805995], [8.928059, 3.602827, 1.809257], [8.944549, 5.367703, 0.005775], [7.146888, 3.587157, 3.590429], [7.147453, 5.367703, 5.370975], [8.931322, 3.587004, 5.370975], [8.931322, 5.367703, 3.590276], [7.146888, 3.587157, 7.151521], [7.147041, 5.367703, 8.935955], [8.928059, 3.602827, 8.932693], [8.931322, 5.367703, 7.151674], [7.110494, 7.111855, 0.005775], [7.131217, 8.929421, 1.809257], [8.928059, 7.132579, 1.809257], [8.828936, 8.830297, 0.005775], [7.146888, 7.148249, 3.590429], [7.147041, 8.932684, 5.370975], [8.931322, 7.148402, 5.370975], [8.928059, 8.929421, 3.606099], [7.146888, 7.148249, 7.151521], [7.131217, 8.929421, 8.932693], [8.928059, 7.132579, 8.932693], [8.928059, 8.929421, 7.135851]]}, "relaxed_by_dft_angstrom": {"symbols": ["K", "Cu", "Cu", "Cu", "Cu", "Cu", "Cu", "Cu", "Cu", "Cu", "Cu", "Cu", "Cu", "Cu", "Cu", "Cu", "Cu", "Cu", "Cu", "Cu", "Cu", "Cu", "Cu", "Cu", "Cu", "Cu", "Cu", "Cu", "Cu", "Cu", "Cu", "Cu", "Cu", "Cu", "Cu", "Cu", "Cu", "Cu", "Cu", "Cu", "Cu", "Cu", "Cu", "Cu", "Cu", "Cu", "Cu", "Cu", "Cu", "Cu", "Cu", "Cu", "Cu", "Cu", "Cu", "Cu", "Cu", "Cu", "Cu", "Cu", "Cu", "Cu", "Cu", "Cu", "Cu", "Cu", "Cu", "Cu", "Cu", "Cu", "Cu", "Cu", "Cu", "Cu", "Cu", "Cu", "Cu", "Cu", "Cu", "Cu", "Cu", "Cu", "Cu", "Cu", "Cu", "Cu", "Cu", "Cu", "Cu", "Cu", "Cu", "Cu", "Cu", "Cu", "Cu", "Cu", "Cu", "Cu", "Cu", "Cu", "Cu", "Cu", "Cu", "Cu", "Cu", "Cu", "Cu", "Cu"], "cell": [[10.7304, 0.0, 0.0], [0.0, 10.7304, 0.0], [0.0, 0.0, 10.7304]], "positions": [[0.001141, 0.002503, 0.005775], [0.001141, 1.905109, 1.908381], [1.903747, 0.002503, 1.908381], [1.903747, 1.905109, 0.005775], [0.001141, 0.002503, 3.563419], [0.001141, 1.789495, 5.370975], [1.788133, 0.002503, 5.370975], [1.804623, 1.805985, 3.606099], [0.001141, 0.002503, 7.178531], [0.001141, 1.905109, 8.833569], [1.903747, 0.002503, 8.833569], [1.804623, 1.805985, 7.135851], [0.001141, 3.560147, 0.005775], [0.001141, 5.367703, 1.792767], [1.804623, 3.602827, 1.809257], [1.788133, 5.367703, 0.005775], [0.001141, 3.623551, 3.626823], [0.001141, 5.367703, 5.370975], [1.801361, 3.587004, 5.370975], [1.801361, 5.367703, 3.590276], [0.001141, 3.623551, 7.115127], [0.001141, 5.367703, 8.949183], [1.804623, 3.602827, 8.932693], [1.801361, 5.367703, 7.151674], [0.001141, 7.175259, 0.005775], [0.001141, 8.830297, 1.908381], [1.804623, 7.132579, 1.809257], [1.903747, 8.830297, 0.005775], [0.001141, 7.111855, 3.626823], [0.001141, 8.945911, 5.370975], [1.801361, 7.148402, 5.370975], [1.804623, 8.929421, 3.606099], [0.001141, 7.111855, 7.115127], [0.001141, 8.830297, 8.833569], [1.804623, 7.132579, 8.932693], [1.804623, 8.929421, 7.135851], [3.558785, 0.002503, 0.005775], [3.601465, 1.805985, 1.809257], [5.366341, 0.002503, 1.792767], [5.366341, 1.789495, 0.005775], [3.622189, 0.002503, 3.626823], [3.585642, 1.802723, 5.370975], [5.366341, 0.002503, 5.370975], [5.366341, 1.802723, 3.590276], [3.622189, 0.002503, 7.115127], [3.601465, 1.805985, 8.932693], [5.366341, 0.002503, 8.949183], [5.366341, 1.802723, 7.151674], [3.622189, 3.623551, 0.005775], [3.585642, 5.367703, 1.805995], [5.366341, 3.587004, 1.805995], [5.366341, 5.367703, 0.005775], [3.585795, 3.587157, 3.590429], [3.585229, 5.367703, 5.370975], [5.366341, 3.586591, 5.370975], [5.366341, 5.367703, 3.589863], [3.585795, 3.587157, 7.151521], [3.585642, 5.367703, 8.935955], [5.366341, 3.587004, 8.935955], [5.366341, 5.367703, 7.152087], [3.622189, 7.111855, 0.005775], [3.601465, 8.929421, 1.809257], [5.366341, 7.148402, 1.805995], [5.366341, 8.945911, 0.005775], [3.585795, 7.148249, 3.590429], [3.585642, 8.932683, 5.370975], [5.366341, 7.148815, 5.370975], [5.366341, 8.932683, 3.590276], [3.585795, 7.148249, 7.151521], [3.601465, 8.929421, 8.932693], [5.366341, 7.148402, 8.935955], [5.366341, 8.932683, 7.151674], [7.173897, 0.002503, 0.005775], [7.131217, 1.805985, 1.809257], [8.828935, 0.002503, 1.908381], [8.828935, 1.905109, 0.005775], [7.110493, 0.002503, 3.626823], [7.14704, 1.802723, 5.370975], [8.944549, 0.002503, 5.370975], [8.928059, 1.805985, 3.606099], [7.110493, 0.002503, 7.115127], [7.131217, 1.805985, 8.932693], [8.828935, 0.002503, 8.833569], [8.928059, 1.805985, 7.135851], [7.110493, 3.623551, 0.005775], [7.14704, 5.367703, 1.805995], [8.928059, 3.602827, 1.809257], [8.944549, 5.367703, 0.005775], [7.146887, 3.587157, 3.590429], [7.147453, 5.367703, 5.370975], [8.931322, 3.587004, 5.370975], [8.931322, 5.367703, 3.590276], [7.146887, 3.587157, 7.151521], [7.14704, 5.367703, 8.935955], [8.928059, 3.602827, 8.932693], [8.931322, 5.367703, 7.151674], [7.110493, 7.111855, 0.005775], [7.131217, 8.929421, 1.809257], [8.928059, 7.132579, 1.809257], [8.828935, 8.830297, 0.005775], [7.146887, 7.148249, 3.590429], [7.14704, 8.932683, 5.370975], [8.931322, 7.148402, 5.370975], [8.928059, 8.929421, 3.606099], [7.146887, 7.148249, 7.151521], [7.131217, 8.929421, 8.932693], [8.928059, 7.132579, 8.932693], [8.928059, 8.929421, 7.135851]]}}, {"cell": "close-packed stack, pure, with no fault", "dft_version": "0.2.0", "k_mesh": [17, 17, 6], "energy_eV": -159149.63501118048, "stress_GPa": [[0.0188, -0.0, 0.0], [-0.0, 0.0188, -0.0], [0.0, -0.0, -0.026]], "total_site_moment_bohr_magnetons": 0.0, "start_made_by": "the ideal lattice", "start_angstrom": {"symbols": ["Cu", "Cu", "Cu", "Cu", "Cu", "Cu", "Cu", "Cu", "Cu", "Cu", "Cu", "Cu", "Cu", "Cu", "Cu", "Cu", "Cu", "Cu", "Cu", "Cu", "Cu", "Cu", "Cu", "Cu"], "cell": [[5.058642, -0.0, 0.0], [2.529321, 4.380912, 0.0], [0.0, -0.0, 12.391091]], "positions": [[0.0, 0.0, 0.0], [1.26466, 2.190456, 0.0], [2.529321, -0.0, 0.0], [3.793981, 2.190456, 0.0], [1.26466, 0.730152, 2.065182], [2.529321, 2.920608, 2.065182], [3.793981, 0.730152, 2.065182], [5.058642, 2.920608, 2.065182], [2.529321, 1.460304, 4.130364], [3.793981, 3.65076, 4.130364], [5.058642, 1.460304, 4.130364], [6.323302, 3.65076, 4.130364], [3.793981, 2.190456, 6.195546], [2.529321, -0.0, 6.195546], [1.26466, 2.190456, 6.195546], [0.0, -0.0, 6.195546], [5.058642, 2.920608, 8.260728], [3.793981, 0.730152, 8.260728], [2.529321, 2.920608, 8.260728], [1.26466, 0.730152, 8.260728], [6.323302, 3.65076, 10.32591], [5.058642, 1.460304, 10.32591], [3.793981, 3.65076, 10.32591], [2.529321, 1.460304, 10.32591]]}, "relaxed_by_dft_angstrom": {"symbols": ["Cu", "Cu", "Cu", "Cu", "Cu", "Cu", "Cu", "Cu", "Cu", "Cu", "Cu", "Cu", "Cu", "Cu", "Cu", "Cu", "Cu", "Cu", "Cu", "Cu", "Cu", "Cu", "Cu", "Cu"], "cell": [[5.058642, 0.0, 0.0], [2.529321, 4.380912, 0.0], [0.0, 0.0, 12.391091]], "positions": [[-0.0, -0.0, 0.0], [1.26466, 2.190456, 0.0], [2.529321, -0.0, 0.0], [3.793981, 2.190456, 0.0], [1.26466, 0.730152, 2.065182], [2.529321, 2.920608, 2.065182], [3.793981, 0.730152, 2.065182], [5.058642, 2.920608, 2.065182], [2.529321, 1.460304, 4.130364], [3.793981, 3.65076, 4.130364], [5.058642, 1.460304, 4.130364], [6.323302, 3.65076, 4.130364], [3.793981, 2.190456, 6.195546], [2.529321, -0.0, 6.195546], [1.26466, 2.190456, 6.195546], [-0.0, -0.0, 6.195546], [5.058642, 2.920608, 8.260728], [3.793981, 0.730152, 8.260728], [2.529321, 2.920608, 8.260728], [1.26466, 0.730152, 8.260728], [6.323302, 3.65076, 10.32591], [5.058642, 1.460304, 10.32591], [3.793981, 3.65076, 10.32591], [2.529321, 1.460304, 10.32591]]}}, {"cell": "close-packed stack, pure, with a fault", "dft_version": "0.2.0", "k_mesh": [17, 17, 6], "energy_eV": -159149.56436518327, "stress_GPa": [[0.0863, -0.001, 0.0045], [-0.001, 0.0851, -0.0026], [0.0045, -0.0026, -0.3107]], "total_site_moment_bohr_magnetons": 0.0, "start_made_by": "the ideal lattice", "start_angstrom": {"symbols": ["Cu", "Cu", "Cu", "Cu", "Cu", "Cu", "Cu", "Cu", "Cu", "Cu", "Cu", "Cu", "Cu", "Cu", "Cu", "Cu", "Cu", "Cu", "Cu", "Cu", "Cu", "Cu", "Cu", "Cu"], "cell": [[5.058642, -0.0, 0.0], [2.529321, 4.380912, 0.0], [-1.26466, 0.730152, 12.391091]], "positions": [[0.0, 0.0, 0.0], [1.26466, 2.190456, 0.0], [2.529321, -0.0, 0.0], [3.793981, 2.190456, 0.0], [1.26466, 0.730152, 2.065182], [2.529321, 2.920608, 2.065182], [3.793981, 0.730152, 2.065182], [5.058642, 2.920608, 2.065182], [2.529321, 1.460304, 4.130364], [3.793981, 3.65076, 4.130364], [5.058642, 1.460304, 4.130364], [6.323302, 3.65076, 4.130364], [3.793981, 2.190456, 6.195546], [5.058642, 4.380912, 6.195546], [1.26466, 2.190456, 6.195546], [2.529321, 4.380912, 6.195546], [5.058642, 2.920608, 8.260728], [3.793981, 0.730152, 8.260728], [2.529321, 2.920608, 8.260728], [1.26466, 0.730152, 8.260728], [1.26466, 3.65076, 10.32591], [0.0, 1.460304, 10.32591], [3.793981, 3.65076, 10.32591], [2.529321, 1.460304, 10.32591]]}, "relaxed_by_dft_angstrom": {"symbols": ["Cu", "Cu", "Cu", "Cu", "Cu", "Cu", "Cu", "Cu", "Cu", "Cu", "Cu", "Cu", "Cu", "Cu", "Cu", "Cu", "Cu", "Cu", "Cu", "Cu", "Cu", "Cu", "Cu", "Cu"], "cell": [[5.058642, 0.0, 0.0], [2.529321, 4.380912, 0.0], [-1.26466, 0.730152, 12.391091]], "positions": [[2.9e-05, -1.7e-05, 0.003569], [1.264689, 2.190439, 0.003569], [2.52935, -1.7e-05, 0.003569], [3.79401, 2.190439, 0.003569], [1.264682, 0.730139, 2.069665], [2.529342, 2.920595, 2.069665], [3.794003, 0.730139, 2.069665], [5.058663, 2.920595, 2.069665], [2.52933, 1.460299, 4.131481], [3.793991, 3.650755, 4.131481], [5.058651, 1.460299, 4.131481], [6.323312, 3.650755, 4.131481], [3.793972, 2.190461, 6.194429], [5.058632, 4.380917, 6.194429], [1.264651, 2.190461, 6.194429], [2.529311, 4.380917, 6.194429], [5.05862, 2.920621, 8.256245], [3.79396, 0.730165, 8.256245], [2.529299, 2.920621, 8.256245], [1.264639, 0.730165, 8.256245], [1.264631, 3.650777, 10.322341], [-2.9e-05, 1.460321, 10.322341], [3.793952, 3.650777, 10.322341], [2.529292, 1.460321, 10.322341]]}}, {"cell": "close-packed stack, one K, with no fault", "k_mesh": [17, 17, 6], "energy_eV": -154056.74349426347, "stress_GPa": [[0.6477, 0.0, 0.0], [0.0, 0.6477, -0.0], [0.0, -0.0, -0.4355]], "total_site_moment_bohr_magnetons": 0.0, "start_made_by": "the ideal lattice", "start_angstrom": {"symbols": ["K", "Cu", "Cu", "Cu", "Cu", "Cu", "Cu", "Cu", "Cu", "Cu", "Cu", "Cu", "Cu", "Cu", "Cu", "Cu", "Cu", "Cu", "Cu", "Cu", "Cu", "Cu", "Cu", "Cu"], "cell": [[5.159051, 0.0, 0.0], [2.579526, 4.467869, 0.0], [0.0, 0.0, 12.637043]], "positions": [[0.0, 0.0, 0.0], [1.289763, 2.233935, 0.0], [2.579526, 0.0, 0.0], [3.869288, 2.233935, 0.0], [1.289763, 0.744645, 2.106174], [2.579526, 2.97858, 2.106174], [3.869288, 0.744645, 2.106174], [5.159051, 2.97858, 2.106174], [2.579526, 1.48929, 4.212348], [3.869288, 3.723224, 4.212348], [5.159051, 1.48929, 4.212348], [6.448814, 3.723224, 4.212348], [3.869288, 2.233935, 6.318521], [2.579526, 0.0, 6.318521], [1.289763, 2.233935, 6.318521], [-0.0, 0.0, 6.318521], [5.159051, 2.97858, 8.424695], [3.869288, 0.744645, 8.424695], [2.579526, 2.97858, 8.424695], [1.289763, 0.744645, 8.424695], [6.448814, 3.723224, 10.530869], [5.159051, 1.48929, 10.530869], [3.869288, 3.723224, 10.530869], [2.579526, 1.48929, 10.530869]]}, "relaxed_by_dft_angstrom": {"symbols": ["K", "Cu", "Cu", "Cu", "Cu", "Cu", "Cu", "Cu", "Cu", "Cu", "Cu", "Cu", "Cu", "Cu", "Cu", "Cu", "Cu", "Cu", "Cu", "Cu", "Cu", "Cu", "Cu", "Cu"], "cell": [[5.159051, 0.0, 0.0], [2.579526, 4.467869, 0.0], [0.0, 0.0, 12.637043]], "positions": [[-0.0, 0.0, -0.0], [1.289763, 2.233935, -0.0], [2.579525, 0.0, -0.0], [3.869288, 2.233935, -0.0], [1.343081, 0.775428, 2.300459], [2.579526, 2.917013, 2.300459], [3.81597, 0.775428, 2.300459], [5.159051, 2.97858, 2.093429], [2.579526, 1.48929, 4.348445], [3.880793, 3.716582, 4.263135], [5.159051, 1.502574, 4.263135], [6.43731, 3.716582, 4.263135], [3.869288, 2.233935, 6.318521], [2.579525, 0.0, 6.318521], [1.289763, 2.233935, 6.318521], [-0.0, 0.0, 6.318521], [5.159051, 2.97858, 8.288598], [3.857784, 0.751287, 8.373908], [2.579526, 2.965296, 8.373908], [1.301267, 0.751287, 8.373908], [6.395496, 3.692441, 10.336584], [5.159051, 1.550857, 10.336584], [3.922607, 3.692441, 10.336584], [2.579526, 1.48929, 10.543614]]}}, {"cell": "close-packed stack, one K in layer 1 from a fault", "k_mesh": [17, 17, 6], "energy_eV": -154056.74405673912, "stress_GPa": [[0.615, 0.0355, 0.1118], [0.0355, 0.656, -0.0646], [0.1118, -0.0646, -0.3073]], "total_site_moment_bohr_magnetons": 0.0, "start_made_by": "the ideal lattice", "start_angstrom": {"symbols": ["K", "Cu", "Cu", "Cu", "Cu", "Cu", "Cu", "Cu", "Cu", "Cu", "Cu", "Cu", "Cu", "Cu", "Cu", "Cu", "Cu", "Cu", "Cu", "Cu", "Cu", "Cu", "Cu", "Cu"], "cell": [[5.159051, 0.0, 0.0], [2.579526, 4.467869, 0.0], [-1.289763, 0.744645, 12.637043]], "positions": [[0.0, 0.0, 0.0], [1.289763, 2.233935, 0.0], [2.579526, 0.0, 0.0], [3.869288, 2.233935, 0.0], [1.289763, 0.744645, 2.106174], [2.579526, 2.97858, 2.106174], [3.869288, 0.744645, 2.106174], [5.159051, 2.97858, 2.106174], [2.579526, 1.48929, 4.212348], [3.869288, 3.723224, 4.212348], [5.159051, 1.48929, 4.212348], [6.448814, 3.723224, 4.212348], [3.869288, 2.233935, 6.318521], [5.159051, 4.467869, 6.318521], [1.289763, 2.233935, 6.318521], [2.579526, 4.467869, 6.318521], [5.159051, 2.97858, 8.424695], [3.869288, 0.744645, 8.424695], [2.579526, 2.97858, 8.424695], [1.289763, 0.744645, 8.424695], [1.289763, 3.723224, 10.530869], [0.0, 1.48929, 10.530869], [3.869288, 3.723224, 10.530869], [2.579526, 1.48929, 10.530869]]}, "relaxed_by_dft_angstrom": {"symbols": ["K", "Cu", "Cu", "Cu", "Cu", "Cu", "Cu", "Cu", "Cu", "Cu", "Cu", "Cu", "Cu", "Cu", "Cu", "Cu", "Cu", "Cu", "Cu", "Cu", "Cu", "Cu", "Cu", "Cu"], "cell": [[5.159051, 0.0, 0.0], [2.579526, 4.467869, 0.0], [-1.289763, 0.744645, 12.637043]], "positions": [[-0.005137, 0.002966, 0.001918], [1.310455, 2.221988, 0.000102], [2.576147, 0.023296, -0.000434], [3.847425, 2.225213, -0.000434], [1.346257, 0.775197, 2.300362], [2.581314, 2.914378, 2.300362], [3.814374, 0.77635, 2.306466], [5.159497, 2.978322, 2.084848], [2.576083, 1.491277, 4.359868], [3.881154, 3.716374, 4.261587], [5.16108, 1.50601, 4.258897], [6.435349, 3.713107, 4.258897], [3.879859, 2.234539, 6.32137], [5.163813, 4.458413, 6.32137], [1.280348, 2.239371, 6.334905], [2.575304, 4.470307, 6.29934], [5.137542, 2.990998, 8.352589], [3.869523, 0.74451, 8.373908], [2.598959, 2.990986, 8.338244], [1.288735, 0.721612, 8.338244], [1.293988, 3.660757, 10.34307], [0.056211, 1.516865, 10.34307], [3.870413, 3.722575, 10.533118], [2.528026, 1.519023, 10.338759]]}}, {"cell": "close-packed stack, one K in layer 2 from a fault", "k_mesh": [17, 17, 6], "energy_eV": -154056.6922778105, "stress_GPa": [[0.6424, 0.0255, 0.1018], [0.0255, 0.6719, -0.0588], [0.1018, -0.0588, -0.4624]], "total_site_moment_bohr_magnetons": 0.0, "start_made_by": "the ideal lattice", "start_angstrom": {"symbols": ["Cu", "Cu", "Cu", "Cu", "K", "Cu", "Cu", "Cu", "Cu", "Cu", "Cu", "Cu", "Cu", "Cu", "Cu", "Cu", "Cu", "Cu", "Cu", "Cu", "Cu", "Cu", "Cu", "Cu"], "cell": [[5.159051, 0.0, 0.0], [2.579526, 4.467869, 0.0], [-1.289763, 0.744645, 12.637043]], "positions": [[0.0, 0.0, 0.0], [1.289763, 2.233935, 0.0], [2.579526, 0.0, 0.0], [3.869288, 2.233935, 0.0], [1.289763, 0.744645, 2.106174], [2.579526, 2.97858, 2.106174], [3.869288, 0.744645, 2.106174], [5.159051, 2.97858, 2.106174], [2.579526, 1.48929, 4.212348], [3.869288, 3.723224, 4.212348], [5.159051, 1.48929, 4.212348], [6.448814, 3.723224, 4.212348], [3.869288, 2.233935, 6.318521], [5.159051, 4.467869, 6.318521], [1.289763, 2.233935, 6.318521], [2.579526, 4.467869, 6.318521], [5.159051, 2.97858, 8.424695], [3.869288, 0.744645, 8.424695], [2.579526, 2.97858, 8.424695], [1.289763, 0.744645, 8.424695], [1.289763, 3.723224, 10.530869], [0.0, 1.48929, 10.530869], [3.869288, 3.723224, 10.530869], [2.579526, 1.48929, 10.530869]]}, "relaxed_by_dft_angstrom": {"symbols": ["Cu", "Cu", "Cu", "Cu", "K", "Cu", "Cu", "Cu", "Cu", "Cu", "Cu", "Cu", "Cu", "Cu", "Cu", "Cu", "Cu", "Cu", "Cu", "Cu", "Cu", "Cu", "Cu", "Cu"], "cell": [[5.159051, 0.0, 0.0], [2.579526, 4.467869, 0.0], [-1.289763, 0.744645, 12.637043]], "positions": [[-0.057883, -0.028324, -0.18187], [1.285352, 2.298225, -0.18187], [2.63132, -0.029904, -0.18893], [3.867094, 2.235202, 0.001463], [1.293877, 0.74227, 2.107601], [2.582007, 2.977147, 2.109553], [3.872292, 0.74573, 2.107948], [5.159614, 2.975435, 2.107948], [2.636276, 1.519069, 4.406192], [3.871874, 3.659188, 4.406192], [5.105083, 1.520449, 4.403978], [6.450169, 3.722442, 4.201326], [3.871693, 2.232546, 6.460542], [5.169956, 4.461573, 6.371973], [1.289622, 2.246961, 6.362216], [2.568174, 4.461478, 6.362216], [5.168237, 2.980435, 8.431159], [3.872274, 0.735762, 8.431159], [2.568624, 2.984874, 8.412179], [1.284994, 0.747398, 8.411795], [1.309775, 3.711671, 10.457878], [-0.002097, 1.4905, 10.482857], [3.849334, 3.712247, 10.443462], [2.579055, 1.51206, 10.443462]]}}, {"cell": "close-packed stack, one K in layer 3 from a fault", "k_mesh": [17, 17, 6], "energy_eV": -154056.67416524026, "stress_GPa": [[0.6941, 0.0236, 0.0915], [0.0236, 0.7214, -0.0528], [0.0915, -0.0528, -0.5558]], "total_site_moment_bohr_magnetons": 0.0, "start_made_by": "the ideal lattice", "start_angstrom": {"symbols": ["Cu", "Cu", "Cu", "Cu", "Cu", "Cu", "Cu", "Cu", "K", "Cu", "Cu", "Cu", "Cu", "Cu", "Cu", "Cu", "Cu", "Cu", "Cu", "Cu", "Cu", "Cu", "Cu", "Cu"], "cell": [[5.159051, 0.0, 0.0], [2.579526, 4.467869, 0.0], [-1.289763, 0.744645, 12.637043]], "positions": [[0.0, 0.0, 0.0], [1.289763, 2.233935, 0.0], [2.579526, 0.0, 0.0], [3.869288, 2.233935, 0.0], [1.289763, 0.744645, 2.106174], [2.579526, 2.97858, 2.106174], [3.869288, 0.744645, 2.106174], [5.159051, 2.97858, 2.106174], [2.579526, 1.48929, 4.212348], [3.869288, 3.723224, 4.212348], [5.159051, 1.48929, 4.212348], [6.448814, 3.723224, 4.212348], [3.869288, 2.233935, 6.318521], [5.159051, 4.467869, 6.318521], [1.289763, 2.233935, 6.318521], [2.579526, 4.467869, 6.318521], [5.159051, 2.97858, 8.424695], [3.869288, 0.744645, 8.424695], [2.579526, 2.97858, 8.424695], [1.289763, 0.744645, 8.424695], [1.289763, 3.723224, 10.530869], [0.0, 1.48929, 10.530869], [3.869288, 3.723224, 10.530869], [2.579526, 1.48929, 10.530869]]}, "relaxed_by_dft_angstrom": {"symbols": ["Cu", "Cu", "Cu", "Cu", "Cu", "Cu", "Cu", "Cu", "K", "Cu", "Cu", "Cu", "Cu", "Cu", "Cu", "Cu", "Cu", "Cu", "Cu", "Cu", "Cu", "Cu", "Cu", "Cu"], "cell": [[5.159051, 0.0, 0.0], [2.579526, 4.467869, 0.0], [-1.289763, 0.744645, 12.637043]], "positions": [[-0.002637, 0.001523, -0.140386], [1.281457, 2.23873, -0.045051], [2.580331, -0.010022, -0.041919], [3.87837, 2.238248, -0.041919], [1.233481, 0.713273, 1.919361], [2.578554, 3.043007, 1.919361], [3.924303, 0.712882, 1.919768], [5.158742, 2.978758, 2.12078], [2.576883, 1.490816, 4.213135], [3.868329, 3.723778, 4.211604], [5.156973, 1.489955, 4.214271], [6.447199, 3.724692, 4.214271], [3.92502, 2.264894, 6.508017], [5.160105, 4.404125, 6.508017], [1.235072, 2.26551, 6.512068], [2.580133, 4.467518, 6.306623], [5.15576, 2.98048, 8.563395], [3.880234, 0.738325, 8.468975], [2.58206, 2.99305, 8.466101], [1.278498, 0.735215, 8.466101], [1.301571, 3.716071, 10.526402], [0.012099, 1.482641, 10.526402], [3.862508, 3.727139, 10.545685], [2.57167, 1.493825, 10.509364]]}}], "run_times": ["r²SCAN equation of state in the DFT code (1 atoms): 16 s on 16 vCPUs (Intel Xeon).", "vibrations with the learned potential PET-OMat (108 atoms): 66 s on 16 vCPUs (Intel Xeon).", "search for sites, and vibrations, with the learned potential PET-OMat (108 atoms): 107 s on 16 vCPUs (AMD EPYC).", "r²SCAN relaxation, 4 runs (24 to 108 atoms): 39 to 291 s each on 16 vCPUs (AMD EPYC).", "r²SCAN relaxation, 4 runs (24 atoms): 69 to 656 s each on 60 vCPUs (AMD EPYC).", "search for states of lower symmetry with the learned potential PET-OMat (24 atoms): 24 s on 16 vCPUs (AMD EPYC)."]}